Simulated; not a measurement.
{"formula": "Ca3V2O8", "space_group": "C2/m", "property": "vacancy", "of": {"defect": "O vacancy", "charge": 0}, "method": {"name": "r²SCAN supercell, relaxed in a fixed cell", "program": "dft", "known_error": "In 25 pure metals the vacancy's energy was 0.3 eV from the measured one on average and up to 1.1 eV off, and O's in twelve oxides 0.8 eV and up to 1.9; no alloy or metallic compound was checked, and of magnetic compounds only two oxides, whose O vacancies were 0.3 and 0.9 eV too high."}, "notes": ["Only the neutral defect was calculated, though in a crystal with a gap a charged one may cost less.", "An element's sites are numbered in the order in which the structure lists them.", "The remaining notes are on the crystal's structure and ground state.", "In our tests on thirteen oxides of pentavalent V, the gap in r²SCAN was from 13% narrower than the measured one to 30% wider, and more often wider."], "values": {"formation_energy_with_its_atom_put_in_its_element_eV": null, "element_as": null, "change_of_net_moment_muB": null}, "structure": {"cell": {"a": 9.819, "b": 5.498, "c": 6.838, "beta": 114.37}, "sites": [["Ca", "2a", 0, 0, 0], ["Ca", "4i", 0.1763, 0, 0.5851], ["V", "4i", 0.3943, 0, 0.2079], ["O", "4i", 0.2577, 0, 0.3055], ["O", "4i", 0.3177, 0, 0.9387], ["O", "8j", -0.0013, 0.2407, 0.2947]], "relaxed_in": "r²SCAN", "starting_structure": "a calculated one from the Materials Project"}, "ground_state": {"method": "r²SCAN", "program": "dft", "energy_above_hull_meV_per_atom": 0, "magnetic_order": "none"}, "notes_on_the_results": {"notes": ["Its energy isn't settled. It moves atoms over 5.1 Å away by up to 0.9 Å, so the whole supercell is changing its structure. The crystal itself has a lower form, into which the defect lets it relax. With the atom put back, the supercell of 78 atoms relaxes to 5 meV per atom under the crystal, or 0.36 eV in all. There O has moved furthest, by 0.72 Å, and to within 0.1 Å the space group is P-1. In a supercell of 78 atoms that repeats every 10.3 Å, the calculation gave 5.10 eV for the vacancy on O2, against O₂ molecules. The vacancy is set against the supercell relaxed without it, which lies 0.36 eV under the undistorted crystal. A lone vacancy's energy in this crystal may be very different, so nothing here counts as a value. A learned potential (PET-OMat) finds the crystal itself ready to distort, as DFT does, so DFT started from the undistorted crystal. Other minima weren't looked for, and one may be lower."]}, "run_times": {"this_property": ["The learned potential PET-OMat, relaxations of a supercell with a vacancy (77 atoms, 3 defect positions): 3.4 min on 16 vCPUs (AMD EPYC).", "r²SCAN relaxation in a fixed cell, 4 runs (8 k-points): from 3.3 min (78 atoms, 8 steps) to 12 min (77 atoms, 36 steps) on 16 vCPUs (AMD EPYC), summing to 28 min.", "r²SCAN single point, 9 runs: from 43 s (78 atoms, 18 k-points) to 6.5 min (77 atoms, 8 k-points, spin-polarised) on 16 vCPUs (AMD EPYC), summing to 20 min.", "r²SCAN single point, 2 runs (13 atoms): 11 s (48 k-points) and 20 s (108 k-points) on 4 vCPUs (AMD EPYC).", "Together these used 14 vCPU-hours.", "Its runs, timed or not, include those on the perfect crystal, but not any shared ones behind its element's energy."]}}